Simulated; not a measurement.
{"formula": "NaSn2(PO4)3", "space_group": "R-3c", "property": "elastic stiffness", "method": {"name": "r²SCAN, from the stresses under strains of about 1% with the atoms relaxed, at 0 K", "program": "dft", "known_error": "In our tests of r²SCAN on semiconductors and insulators without moments, the bulk modulus was typically 6% from the measured one (167 crystals), and the shear modulus 4%, mostly too high (57)."}, "notes": ["The constants are the independent ones, in Voigt's notation, with x along a and y in the plane of a and b.", "The first three moduli are a polycrystal's, as Hill's means of Reuss's and Voigt's bounds, and they give the sound speeds and the Debye temperature. The hydrostatic bulk modulus is a single crystal's, in the limit of zero pressure. The minimum conductivity is Cahill's estimate of what vibrations alone would carry in the same solid fully disordered, at high temperature, and isn't the crystal's.", "An elastically stable crystal can still have unstable vibrations.", "The values leave out spin–orbit coupling.", "The remaining notes are on the crystal's structure and ground state.", "The gap in r²SCAN is typically 20 to 30% too narrow, by our tests."], "structure": {"cell": {"a": 8.673, "c": 22.231}, "sites": [["Na", "6b", 0, 0, 0], ["Sn", "12c", 0, 0, 0.1452], ["P", "18e", 0.2926, 0, 0.25], ["O", "36f", 0.0182, 0.2053, 0.1929], ["O", "36f", 0.0222, 0.1887, 0.9146]], "relaxed_in": "r²SCAN", "starting_structure": "a calculated one from the Materials Project"}, "values": {"bulk_modulus_GPa": 117, "shear_modulus_GPa": 58.9, "young_modulus_GPa": 151, "poisson_ratio": 0.28, "elastically_stable": true, "elastic_constants_GPa": {"C11": 225, "C12": 103, "C13": 76.3, "C33": 135, "C44": 65.1, "C14": -6.0}, "density_g_per_cm3": 3.75, "hydrostatic_bulk_modulus_GPa": 111, "bulk_modulus_bounds_GPa": [111, 122], "shear_modulus_bounds_GPa": [57.7, 60.1], "universal_anisotropy_index": 0.31, "bulk_over_shear_modulus": 1.98, "young_moduli_along_x_y_z_GPa": [161, 161, 99.4], "linear_compressibilities_along_x_y_z_per_TPa": [1.8, 1.8, 5.38], "longitudinal_sound_speed_km_per_s": 7.21, "transverse_sound_speed_km_per_s": 3.96, "mean_sound_speed_km_per_s": 4.42, "debye_temperature_K": 554, "minimum_lattice_thermal_conductivity_W_per_m_K": 1.5}, "ground_state": {"method": "r²SCAN", "program": "dft", "energy_above_hull_meV_per_atom": 0, "magnetic_order": "none"}, "run_times": {"this_property": ["r²SCAN relaxation in a fixed cell for the elastic constants, 5 runs (36 atoms, 50 k-points): from 16 s (5 steps) to 33 s (6 steps) on 16 vCPUs (AMD EPYC), summing to 2.4 min."]}}